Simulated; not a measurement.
{"formula": "Sr2H3F", "space_group": "Pmc2_1", "property": "Bader charges", "method": {"name": "r²SCAN, with Bader's analysis of the density", "program": "our DFT code", "known_error": "In our tests on over 100 crystals, our DFT code's and VASP's mean charges of an element differed by 0.01 e in the median, and by about 0.3 e at most, in perchlorates, where our DFT code's match a calculation with all the electrons."}, "notes": ["Sites are numbered by element in the order of the structure's list, and are given only where an element's atoms differ by 0.05 e or more.", "A Bader charge is not an oxidation state: in a salt it's usually smaller, and in an alloy it also counts how the atoms share the space.", "Our own script averages the atoms' charges, and gives any maximum of the density on a bond between two like atoms of a non-metal or metalloid to those atoms.", "The remaining notes are on the crystal's structure and ground state.", "The gap in r²SCAN is typically 20 to 30% too narrow, by our tests."], "structure": {"cell": {"a": 3.773, "b": 7.333, "c": 6.279}, "sites": [["Sr", "2a", 0, 0.1318, 0], ["Sr", "2b", 0.5, 0.3634, 0.4877], ["H", "2a", 0, 0.1815, 0.3846], ["H", "2a", 0, 0.4246, 0.7742], ["H", "2b", 0.5, 0.3204, 0.1001], ["F", "2b", 0.5, 0.0773, 0.7139]], "relaxed_in": "r²SCAN", "starting_structure": "a calculated one from the Alexandria database"}, "values": {"mean_charges_e": {"Sr": 1.54, "H": -0.73, "F": -0.88}, "charges_of_unlike_sites_e": {"Sr1": 1.57, "Sr2": 1.51}, "mean_basin_volumes_Å3": {"Sr": 18.0, "H": 11.9, "F": 15.2}}, "ground_state": {"method": "r²SCAN", "program": "our DFT code", "energy_above_hull_meV_per_atom": 22, "magnetic_order": "none"}, "run_times": {"this_property": ["Our DFT code, r²SCAN single point with Bader charges (12 atoms, 224 k-points): 22 s on 4 vCPUs (Intel Xeon)."]}}